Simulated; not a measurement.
{"formula": "RhPd14Sb", "space_group": "Amm2", "property": "orbital make-up of the electronic states", "method": {"name": "r²SCAN, with Löwdin's projections of the states", "program": "our DFT code", "known_error": "In our tests on 61 crystals, our DFT code and VASP agreed within 0.05 eV on a centre and 1 point on a share nine times in ten, but another choice of orbitals often changes a share by 10 to 60% of itself, and typically moves a centre by 0.1 eV, or by 0.3 for an early metal's d and 0.7 for a metal's p."}, "notes": ["Our DFT code projects the states on free atoms' orbitals, made orthogonal by Löwdin's method, and our own script averages over energy, so counts and shares are approximate.", "A shell's centre is the mean energy of the middle 80% of its filled states, over all its element's atoms, and its marks are the means around their 10% and 90% points. Its count includes its share of the bonds, so a formally empty shell has one too.", "Energies are from the Fermi level, and states are counted down to −12 eV, or −17 for Sb 5s and Sb 5p. A shell may have gaps between its marks, so its centre is a mean and needn't be a level. Weight in a distant band can pull a mark far out, and the centre too.", "Densities of states are of both spins, and are converged to about 5%, except beside narrow peaks and in dips. Those at the Fermi level are averaged over about 0.1 eV, so beside a steep edge they take in its tail.", "The rest of the states lies in shells that aren't named, such as most elements' outer s, or in no orbital, as between the atoms. Most metals' empty p shells aren't projected on, so their neighbours' counts and shares take in part of that weight.", "These states are calculated without spin–orbit coupling, which would split Sb 5p.", "The remaining notes are on the crystal's structure and ground state.", "The magnetic orders were compared without spin–orbit coupling, which is strong on Rh, and can change which is lowest.", "r²SCAN can give a metal moments that are too large, or that the real one lacks, and can choose the wrong order."], "structure": {"cell": {"a": 9.102, "b": 5.543, "c": 9.629}, "sites": [["Rh", "2a", 0, 0, 0], ["Pd", "2b", 0.5, 0, 0.1674], ["Pd", "2b", 0.5, 0, 0.6676], ["Pd", "4c", 0.2503, 0, 0.8356], ["Pd", "4c", 0.2512, 0, 0.3346], ["Pd", "4d", 0, 0.249, 0.752], ["Pd", "4e", 0.5, 0.2498, 0.9176], ["Pd", "8f", 0.2487, 0.2489, 0.0841], ["Sb", "2a", 0, 0, 0.5001]], "relaxed_in": "r²SCAN", "starting_structure": "a calculated one from the Alexandria database"}, "values": {"filled_shells": {"Rh 4d": {"electrons_per_atom": 8.3, "centre_eV": -2.4, "lower_mark_eV": -4.8, "upper_mark_eV": -0.4}, "Pd 4d": {"electrons_per_atom": 9.3, "centre_eV": -2.57, "lower_mark_eV": -4.6, "upper_mark_eV": -0.5}, "Sb 5s": {"electrons_per_atom": 1.5, "centre_eV": -10.37, "lower_mark_eV": -11.4, "upper_mark_eV": -2.4}, "Sb 5p": {"electrons_per_atom": 3.0, "centre_eV": -5.04, "lower_mark_eV": -6.4, "upper_mark_eV": -1.8}}, "states_at_the_fermi_level_per_eV_per_atom": 1.2, "mean_states_per_eV_per_atom_in_ranges_from_the_fermi_level": {"−1.5 to 0 eV": 1.69, "−0.3 to 0 eV": 1.65, "0 to 0.3 eV": 0.92, "0 to 1.5 eV": 0.46}, "shares_at_the_fermi_level_percent": {"Pd 4d": 85, "Rh 4d": 8, "Sb 5p": 1, "the rest": 5}, "states_at_the_fermi_level_per_eV_per_atom_of_its_element": {"Rh 4d": 1.55, "Pd 4d": 1.16, "Sb 5s": 0.095, "Sb 5p": 0.22}}, "ground_state": {"method": "r²SCAN", "program": "our DFT code", "energy_above_hull_meV_per_atom": 40, "magnetic_order": "ferromagnetic"}, "notes_on_the_results": {"notes": ["Within 1.5 eV of the Fermi level the density of states, per eV and atom and averaged over about 0.1 eV, is highest (2.01) at −0.35 eV. Within 1.5 eV of the Fermi level it is lowest (0.26) at +1.30 eV."]}, "run_times": {"this_property": ["Our DFT code, r²SCAN single point with density of states (16 atoms, 256 k-points, 1,568-point k-mesh for the density of states, spin-polarised): 7.3 min on 16 vCPUs (Intel Xeon)."]}}